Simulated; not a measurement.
{"formula": "NbSb3(PO4)6", "space_group": "R3", "property": "elastic stiffness", "method": {"name": "r²SCAN, from the stresses under strains of about 1% with the atoms relaxed, at 0 K", "program": "dft", "known_error": "In our tests of r²SCAN on semiconductors and insulators without moments, the bulk modulus was typically 6% from the measured one (167 crystals), and the shear modulus 4%, mostly too high (57)."}, "notes": ["The constants are the independent ones, in Voigt's notation, with x along a and y in the plane of a and b.", "The first three moduli are a polycrystal's, as Hill's means of Reuss's and Voigt's bounds, and they give the sound speeds and the Debye temperature. The hydrostatic bulk modulus is a single crystal's, in the limit of zero pressure. The minimum conductivity is Cahill's estimate of what vibrations alone would carry in the same solid fully disordered, at high temperature, and isn't the crystal's.", "An elastically stable crystal can still have unstable vibrations.", "The values leave out spin–orbit coupling.", "The remaining notes are on the crystal's structure and ground state.", "The gap in r²SCAN is typically 20 to 30% too narrow, by our tests."], "values": {"bulk_modulus_GPa": 62.5, "shear_modulus_GPa": 30.4, "young_modulus_GPa": 78.5, "poisson_ratio": 0.29, "elastically_stable": true, "elastic_constants_GPa": {"C11": 99.8, "C12": 41.2, "C13": 48.1, "C33": 87.8, "C44": 45.4, "C14": -14.3, "C15": -6.6}, "density_g_per_cm3": 3.62, "hydrostatic_bulk_modulus_GPa": 62.5, "bulk_modulus_bounds_GPa": [62.5, 62.5], "shear_modulus_bounds_GPa": [26.8, 34.0], "universal_anisotropy_index": 1.3, "bulk_over_shear_modulus": 2.05, "young_moduli_along_x_y_z_GPa": [61.9, 61.9, 55.0], "linear_compressibilities_along_x_y_z_per_TPa": [5.12, 5.12, 5.78], "longitudinal_sound_speed_km_per_s": 5.33, "transverse_sound_speed_km_per_s": 2.9, "mean_sound_speed_km_per_s": 3.23, "debye_temperature_K": 401, "minimum_lattice_thermal_conductivity_W_per_m_K": 1.1}, "structure": {"cell": {"a": 8.567, "c": 22.251}, "sites": [["Nb", "3a", 0, 0, -0.0004], ["Sb", "3a", 0, 0, 0.2147], ["Sb", "3a", 0, 0, 0.4988], ["Sb", "3a", 0, 0, 0.7181], ["P", "9b", 0.0528, 0.6769, 0.2777], ["P", "9b", 0.0801, 0.3839, 0.7778], ["O", "9b", 0.0029, 0.1783, 0.7737], ["O", "9b", 0.0306, 0.8177, 0.9551], ["O", "9b", 0.0657, 0.8452, 0.5613], ["O", "9b", 0.0824, 0.8686, 0.2663], ["O", "9b", 0.1583, 0.7005, 0.3369], ["O", "9b", 0.1628, 0.3944, 0.1184], ["O", "9b", 0.1883, 0.4648, 0.7198], ["O", "9b", 0.2131, 0.4462, 0.8322]], "relaxed_in": "r²SCAN", "starting_structure": "a calculated one from the Alexandria database"}, "ground_state": {"method": "r²SCAN", "program": "dft", "energy_above_hull_meV_per_atom": 2, "magnetic_order": "none"}, "run_times": {"this_property": ["r²SCAN relaxation in a fixed cell for the elastic constants, 5 runs (34 atoms, 50 k-points): from 20 s (5 steps) to 1.9 min (10 steps) on 16 vCPUs (AMD EPYC), summing to 7.0 min."]}}